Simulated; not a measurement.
{"formula": "ZnSnP2", "space_group": "I-42d", "property": "the optical frequencies, with the atoms that move in each", "method": {"name": "lattice dynamics at Γ, starting from the crystal as relaxed in HSE06+D3", "program": "our DFT code", "run_in": "HSE06+D3", "as_run": ["Our DFT code calculated the vibrations at Γ by perturbation theory in HSE06+D3, for the relaxed crystal. The force constants come from a coarser k-mesh than usual, and are corrected by the change that r²SCAN shows between the two."], "in_general": "The harmonic frequencies at the zone centre of the primitive cell are calculated in the ground state's own method and magnetic order, for a metal or an insulator. They leave out the longitudinal shift, anharmonicity and the rest of the zone, so they can't show that a crystal is stable. Against 15 or more crystals' measurements, r²SCAN's and HSE06's highest frequency was typically 2 or 3% off, more if soft. Our DFT code gives the force constants, or VASP the forces on displaced atoms, from which our own scripts take them. The scripts impose the crystal's symmetry and the acoustic sum rule, and find the modes."}, "notes": ["Our DFT code calculated the vibrations at Γ by perturbation theory in HSE06+D3, for the relaxed crystal. The force constants come from a coarser k-mesh than usual, and are corrected by the change that r²SCAN shows between the two."], "values": {"lowest_optical_vibration_at_Γ_in_cm⁻¹": 83, "highest_vibration_at_Γ_without_the_longitudinal_shift_in_cm⁻¹": 379}, "structure": {"cell": {"a": 5.595, "c": 11.2}, "sites": [["Zn", "4a", 0, 0, 0], ["Sn", "4b", 0, 0, 0.5], ["P", "8d", 0.2307, 0.25, 0.125]], "relaxed_in": "HSE06+D3", "starting_structure": "a calculated one from the Materials Project"}, "notes_on_the_results": {"notes": ["Optical vibrations at Γ in cm⁻¹, each with the element that has the largest share of its kinetic energy: 83 (×2, 45% Sn), 102 (51% Zn), 106 (47% Sn), 118 (×2, 43% Zn), 185 (×2, 66% Zn), 213 (54% Zn), 318 (100% P), 325 (100% P), 330 (×2, 77% P), 334 (73% P), 346 (×2, 80% P), 358 (100% P), 361 (×2, 85% P), 376 (88% P), 379 (88% P). In a polar crystal these are the transverse frequencies.", "Each element's frequency in cm⁻¹, if one of its atoms moved in every primitive cell, all in step, with the other atoms held, as a root mean square over sites and directions: Zn 177, Sn 173 and P 324. The root mean square of all the frequencies at Γ, with the three acoustic ones as zero, is 260 cm⁻¹."]}, "run_times": {"this_calculation": ["Our DFT code, HSE06+D3 DFPT Γ-point phonons with their ground state (8 atoms, 32 k-points): 5.8 min on 16 vCPUs (Intel Xeon).", "Our DFT code, r²SCAN DFPT Γ-point phonons with their ground state (8 atoms, 32 k-points): 81 s on 4 vCPUs (AMD EPYC).", "Our DFT code, r²SCAN DFPT Γ-point phonons with their ground state (8 atoms, 147 k-points): 99 s on 16 vCPUs (AMD EPYC).", "Together these used 2.1 vCPU-hours."]}}